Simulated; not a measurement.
{"formula": "SrPtZn2Al", "space_group": "Imm2", "property": "plasma frequency and Fermi velocity", "method": {"name": "r²SCAN", "program": "The DFT code and BoltzTraP2 26.3.1", "known_error": "In our tests on 28 metals, its plasma frequencies missed the measured ones by 13% in the median and were mostly too high, most of all in the magnets Fe and FeSn, at 1.7 and 2.6 times the measured."}, "notes": ["BoltzTraP2 interpolated the bands from 787 irreducible k-points. The sums over the Fermi surface are at 300 K, without spin–orbit coupling. The plasma frequency is Drude's, unscreened. All electrons are taken to have one mean free path λ, which isn't calculated. Correlations that make electrons heavier are left out."], "structure": {"cell": {"a": 4.194, "b": 4.383, "c": 10.945}, "sites": [["Sr", "2a", 0, 0, 0], ["Pt", "2a", 0, 0, 0.3782], ["Zn", "2a", 0, 0, 0.6133], ["Zn", "2b", 0, 0.5, 0.2532], ["Al", "2b", 0, 0.5, 0.7554]], "relaxed_in": "r²SCAN", "starting_structure": "a calculated one from the Alexandria database"}, "values": {"plasma_frequency_eV": 5.33, "rms_fermi_velocity_1e5_m_per_s": 6.97, "resistivity_times_mean_free_path_1e-16_ohm_m2": 13.1, "lowest_plasma_frequency_eV": 4.0, "highest_plasma_frequency_eV": 6.33, "resistivity_times_mean_free_path_along_best_axis_1e-16_ohm_m2": 9.47, "resistivity_times_mean_free_path_along_worst_axis_1e-16_ohm_m2": 26.6}, "ground_state": {"method": "r²SCAN", "program": "dft", "energy_above_hull_meV_per_atom": 71, "magnetic_order": "none"}, "notes_on_the_results": {"notes": ["The plasma frequency is 6.33 eV along a, 5.41 along b and 4.00 along c, with a root mean square of 5.33. On their own k-mesh, these sums have 0.45 states per eV and atom at the Fermi level.", "The resistivity times λ is 9.47 × 10⁻¹⁶ Ω m² along a, 11.6 along b and 26.6 along c, with a harmonic mean of 13.1."]}, "run_times": {"this_property": ["r²SCAN single point with band energies, 4 runs (5 atoms, 480 k-points): from 20 s (bands at 152 k-points) to 33 s (bands at 320 k-points) on 4 vCPUs (AMD EPYC), summing to 1.9 min.", "r²SCAN single point with band energies (5 atoms, 480 k-points, bands at 787 k-points): 7 s on 16 vCPUs (AMD EPYC).", "BoltzTraP2, band interpolation and Boltzmann transport, 3 runs (5 atoms, 5 bands): from 9 s (152 irreducible k-points) to 13 s (787 irreducible k-points) on 4 vCPUs (AMD EPYC), summing to 34 s.", "Together these used 12 vCPU-minutes."]}}